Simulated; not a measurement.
{"title": "He dissolved in Pt, between its sites and at its vacancies", "series": ["He in elemental metals, at vacancies", "He in elemental metals, between the sites", "Light impurities in Pt, at vacancies", "Light impurities in Pt, between the sites"], "method": "Plane-wave PAW DFT in VASP 6.6.1, in a neutral periodic cell of the ideal crystal, of fixed size, with no spin–orbit coupling. The supercells have no spin, though PBEsol tested the guest's main structures for a moment. The learned potentials PET-MAD-S 1.6 and PET-OMAD-S 1.0 proposed structures and shaped the optimiser's steps, and give none of the values. r²SCAN relaxed them with quicker settings: a coarse 2×2×2 k-mesh, a smearing of 0.2 eV, a cutoff of 400 eV, and softer PAW datasets, some with fewer semicore shells. Those also gave the guest's force constants, by central differences with the host held still. Its final energies are single points at 500 eV, with the recommended or harder datasets, on a 5×5×5 mesh in the coarse mesh's density (Harris's energy), extrapolated from a smearing of 0.1 eV to none. For those each structure was given any symmetry that it had within 0.1 Å, and stretched to those datasets' lattice, which was relaxed at 800 eV. r²SCAN+rVV10, PBEsol and RPBE gave single points at those structures on the coarse mesh, stretched to each one's own lattice (for r²SCAN+rVV10 only to first order, by the pressure), and take r²SCAN's correction for the mesh and its force constants. Each relaxed its own gases and elements.", "search": "Each potential relaxed the guest from starts all over the crystal and within 2.8 Å of each vacancy, and shook the lowest forms. r²SCAN screened the unlike low ones by single points, and relaxed the likeliest. A lower form can be missed, and the guest meets no other defect or guest. Twenty random cases were searched again, harder and from another seed but with the same potentials. They gave no lower interstitial, and one trap that was 0.04 eV lower. ", "definitions": "A solution energy is that of putting one guest atom in the crystal, in the lowest form found, and is positive where that costs energy. It's static unless it has the zero-point energies, of the guest and the gas alone. At a vacancy the guest may take the empty site or lie beside it, and the removed atom joins the host. A binding energy is that gained when an interstitial guest meets a vacancy that is already there. A solubility is the guests per host atom in equilibrium with 1 bar of each named gas, for an ideal gas and guests that don't meet. Above about −2 it only says how far the guest's activity must fall for the solution to be dilute, and any compound that the guest forms with the host would cap it. Values at a temperature count the guest's own harmonic vibrations and its equivalent places, but not the host's vibrations, expansion, melting or changes of phase, which can be worth a decade or two. A relaxation volume is the defect's swelling of the crystal at a fixed shape: the rise in the cell's pressure times its volume, over the bulk modulus for an even scaling of the perfect crystal. A free crystal's can differ much where the crystal is anisotropic or its atoms shift under pressure, and a small one even in sign. The strain energy is roughly what the even swelling would release, and hasn't been taken off.", "known_errors": "The main method was set against measurements of helium in metals, few of which are the metals of chips: 3 vacancies' binding or dissociation energies were off by 18% on average (0.52 eV, at worst 0.86, and 3 too high), and their changes between hosts by 21%, with the right sign in 3 of the 3 large ones. That had too few cases for a verdict. Any other quantity here is unchecked. In tests, a still finer mesh moved solution and binding energies by up to 0.07 eV (6%) in eight cases, harder datasets at 600 eV by up to 0.04 eV (1%) in six, and a self-consistent density moved five solution energies by up to 0.03 eV (1%). Seventeen metals' vacancies were within 3% of a second program's. The fine mesh's own correction can be 0.6 eV (20 to 60%), so the other methods, which borrow it, aren't wholly independent. The cell's size wasn't tested. Relaxation volumes come from the coarse mesh, and were up to 12% off for five interstitials, and probably about 20% for copper's vacancy, though one doubtful test gave 50%.", "doubts": ["In tests with spin in another program, r²SCAN gave this crystal moments, alone or around a vacancy, which are probably an error of that functional. These runs leave them out."], "host": {"name": "Pt", "structure": "face-centred cubic", "space_group": "Fm-3m (225)", "r²SCAN lattice constants, Å": [3.944, 3.944, 3.944], "r²SCAN bulk modulus, under a uniform stretch with no relaxation, GPa": 271, "supercell": "108 sites, about 12 Å or more from their images"}, "forms": {"as an interstitial": {"solution energy, eV": {"from He gas": {"static": {"r²SCAN": 5.0, "r²SCAN+rVV10": 5.08, "PBEsol": 5.1, "RPBE": 4.99}, "with zero-point energies": {"r²SCAN": 5.11, "r²SCAN+rVV10": 5.18, "PBEsol": 5.21, "RPBE": 5.1}}}, "agreement": "r²SCAN, r²SCAN+rVV10, PBEsol and RPBE put the static solution energy from He gas from 4.99 to 5.10 eV, a spread of 2% of r²SCAN's value.", "log₁₀ of the solubility in this form": {"under He": {"100 °C": {"r²SCAN": -73.8, "r²SCAN+rVV10": -74.8, "PBEsol": -75.1, "RPBE": -73.7}, "400 °C": {"r²SCAN": -43.3, "r²SCAN+rVV10": -43.9, "PBEsol": -44.1, "RPBE": -43.3}, "800 °C": {"r²SCAN": -29.2, "r²SCAN+rVV10": -29.6, "PBEsol": -29.7, "RPBE": -29.2}}}, "r²SCAN's lowest form": {"form": "The guest lies 1.4 Å from the nearest site, which is one of Pt.", "guest's nearest atoms' distances, Å": {"Pt": [1.8, 1.8]}, "guest's Bader charge, e": -0.06, "guest's Bader volume, Å³": 3.3, "quanta of the guest's vibrations, meV": [44, 65, 112], "relaxation volume, Å³": 10.4, "strain energy of the fixed cell, eV": 0.06, "atoms around the guest (x y z from it, Å)": "Pt 1.39 -1.14 0.00; Pt -1.14 1.39 0.00; Pt -0.88 -0.88 -2.06; Pt -0.88 -0.88 2.06; Pt 1.09 1.09 -2.01; Pt 1.09 1.09 2.01; Pt -0.84 -2.81 0.00; Pt -2.81 -0.84 0.00; Pt 3.04 1.07 0.00; Pt 1.07 3.04 0.00"}, "other low forms": [{"static energy over that form, eV": {"r²SCAN": 0.01, "r²SCAN+rVV10": 0.0, "PBEsol": 0.02, "RPBE": 0.0}, "in r²SCAN": {"form": "The guest lies 1.97 Å from the nearest site, which is one of Pt.", "guest's nearest atoms' distances, Å": {"Pt": [2.15, 2.15, 2.15, 2.15, 2.15, 2.15]}, "guest's Bader charge, e": -0.1, "guest's Bader volume, Å³": 3.3, "quanta of the guest's vibrations, meV": [72, 72, 72], "relaxation volume, Å³": 9.4, "strain energy of the fixed cell, eV": 0.05, "atoms around the guest (x y z from it, Å)": "Pt 0.00 -2.15 0.00; Pt -2.15 0.00 0.00; Pt 0.00 0.00 -2.15; Pt 0.00 0.00 2.15; Pt 2.15 0.00 0.00; Pt 0.00 2.15 0.00; Pt -1.96 -1.96 -1.96; Pt -1.96 -1.96 1.96; Pt 1.96 -1.96 -1.96; Pt 1.96 -1.96 1.96; Pt -1.96 1.96 -1.96; Pt -1.96 1.96 1.96; Pt 1.96 1.96 -1.96; Pt 1.96 1.96 1.96"}}]}, "at a vacancy": {"lone vacancy's formation energy, eV": {"r²SCAN": 0.59, "r²SCAN+rVV10": 0.74, "PBEsol": 0.83, "RPBE": 0.54}, "solution energy, with the making of the vacancy, eV": {"from He gas": {"static": {"r²SCAN": 1.81, "r²SCAN+rVV10": 1.92, "PBEsol": 2.05, "RPBE": 1.91}, "with zero-point energies": {"r²SCAN": 1.9, "r²SCAN+rVV10": 2.0, "PBEsol": 2.14, "RPBE": 2.0}}}, "binding energy, eV": {"static": {"r²SCAN": 3.78, "r²SCAN+rVV10": 3.9, "PBEsol": 3.89, "RPBE": 3.62}, "with zero-point energies": {"r²SCAN": 3.8, "r²SCAN+rVV10": 3.92, "PBEsol": 3.91, "RPBE": 3.64}}, "agreement": "r²SCAN, r²SCAN+rVV10, PBEsol and RPBE put the static binding energy from 3.62 to 3.90 eV, a spread of 7% of r²SCAN's value.", "log₁₀ of the vacancies per host atom that would trap half of the guests": {"100 °C": {"r²SCAN": -50.6, "r²SCAN+rVV10": -52.2, "PBEsol": -52.0, "RPBE": -48.5}, "400 °C": {"r²SCAN": -27.7, "r²SCAN+rVV10": -28.6, "PBEsol": -28.5, "RPBE": -26.6}, "800 °C": {"r²SCAN": -17.2, "r²SCAN+rVV10": -17.7, "PBEsol": -17.7, "RPBE": -16.4}}, "log₁₀ of the solubility in this form, with vacancies in equilibrium": {"under He": {"100 °C": {"r²SCAN": -31.1, "r²SCAN+rVV10": -32.5, "PBEsol": -34.4, "RPBE": -32.5}, "400 °C": {"r²SCAN": -20.0, "r²SCAN+rVV10": -20.8, "PBEsol": -21.8, "RPBE": -20.7}, "800 °C": {"r²SCAN": -14.8, "r²SCAN+rVV10": -15.3, "PBEsol": -15.9, "RPBE": -15.3}}}, "in r²SCAN": {"form": "The guest is on a site of Pt, 0.0 Å from its centre.", "guest's nearest atoms' distances, Å": {"Pt": [2.75, 2.75, 2.75, 2.75, 2.75, 2.75, 2.75, 2.75, 2.75, 2.75, 2.75, 2.75]}, "guest's Bader charge, e": -0.07, "guest's Bader volume, Å³": 5.2, "quanta of the guest's vibrations, meV": [57, 57, 57], "relaxation volume, Å³": -4.2, "strain energy of the fixed cell, eV": 0.01, "atoms around the guest (x y z from it, Å)": "Pt 1.94 0.00 1.94; Pt 1.94 0.00 -1.94; Pt -1.94 0.00 1.94; Pt -1.94 0.00 -1.94; Pt 0.00 1.94 1.94; Pt 0.00 1.94 -1.94; Pt 1.94 1.94 0.00; Pt -1.94 1.94 0.00; Pt 0.00 -1.94 1.94; Pt 0.00 -1.94 -1.94; Pt 1.94 -1.94 0.00; Pt -1.94 -1.94 0.00"}}}, "run_times": ["a perfect crystal, relaxed in r²SCAN in VASP, 3 runs (1 atoms): 50 to 105 s each on 32 vCPUs (AMD EPYC).", "a perfect crystal, relaxed in PBEsol in VASP, 2 runs (1 atoms): 38 to 56 s each on 32 vCPUs (AMD EPYC).", "a perfect crystal, relaxed in RPBE in VASP, 2 runs (1 atoms): 44 to 72 s each on 32 vCPUs (AMD EPYC).", "a perfect crystal, relaxed in r²SCAN+rVV10 in VASP, 2 runs (1 atoms): 81 to 87 s each on 32 vCPUs (AMD EPYC).", "a reference gas, relaxed in r²SCAN in VASP, with its vibrations (1 atoms): 48 s on 16 vCPUs (AMD EPYC).", "a reference gas, relaxed in PBEsol in VASP, with its vibrations (1 atoms): 33 s on 16 vCPUs (AMD EPYC).", "a reference gas, relaxed in RPBE in VASP, with its vibrations (1 atoms): 43 s on 16 vCPUs (AMD EPYC).", "a reference gas, relaxed in r²SCAN+rVV10 in VASP, with its vibrations (1 atoms): 65 s on 16 vCPUs (AMD EPYC).", "single points in r²SCAN and r²SCAN+rVV10 in VASP, with Bader charges by critic2, and r²SCAN's levels on the fine mesh, 7 runs (107 to 109 atoms): 2,235 to 6,250 s each on 32 vCPUs (AMD EPYC, Intel Xeon).", "a PBEsol single point in VASP, on the coarse mesh, 7 runs (107 to 109 atoms): 787 to 1,160 s each on 16 vCPUs (AMD EPYC, Intel Xeon).", "a RPBE single point in VASP, on the coarse mesh, 7 runs (107 to 109 atoms): 695 to 917 s each on 16 vCPUs (AMD EPYC, Intel Xeon).", "a search for forms and paths with the learned potential PET-MAD-S 1.6, which only proposes structures (109 atoms): 1,484 s on 8 vCPUs (AMD EPYC).", "a search for forms and paths with the learned potential PET-OMAD-S 1.0, which only proposes structures (109 atoms): 395 s on 8 vCPUs (AMD EPYC).", "the choice of the next runs, with any further paths from the learned potential PET-MAD-S 1.6, 6 runs: 2 to 48 s each on 4 vCPUs (AMD EPYC, Intel Xeon).", "a r²SCAN single point in VASP, to screen a proposed structure, 15 runs (107 to 109 atoms): 656 to 1,878 s each on 16 vCPUs (AMD EPYC, Intel Xeon).", "a r²SCAN relaxation in VASP, with the guest's force constants, 6 runs (108 to 109 atoms): 2,821 to 5,589 s each on 32 vCPUs (AMD EPYC, Intel Xeon).", "a r²SCAN search for a saddle in VASP, with the guest's force constants and a descent to its ends, 4 runs (109 atoms): 1,267 to 6,329 s each on 32 vCPUs (AMD EPYC, Intel Xeon).", "PBEsol single points in VASP, with and without spin, 3 runs (108 to 109 atoms): 1,740 to 1,947 s each on 16 vCPUs (AMD EPYC, Intel Xeon).", "a search for single sites' forms with the learned potential PET-MAD-S 1.6, which only proposes structures (107 atoms): 310 s on 4 vCPUs (AMD EPYC).", "a search for single sites' forms with the learned potential PET-OMat-S 1.0, which only proposes structures (107 atoms): 157 s on 4 vCPUs (AMD EPYC).", "a r²SCAN relaxation in VASP (107 atoms): 834 s on 32 vCPUs (Intel Xeon).", "a search for the guest's forms at a vacancy with the learned potential PET-MAD-S 1.6, which only proposes structures (108 atoms): 220 s on 8 vCPUs (AMD EPYC).", "a search for the guest's forms at a vacancy with the learned potential PET-OMAD-S 1.0, which only proposes structures (108 atoms): 115 s on 8 vCPUs (AMD EPYC)."]}